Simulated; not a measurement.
{"formula": "KMgRhF6", "space_group": "Imma", "property": "relaxed structure and formation energy", "method": {"name": "r²SCAN", "program": "dft", "known_error": "On oxides and halides in our tests, it missed measured formation enthalpies by 0.07 eV per atom and volumes by 1% on average. Its competing phases and elements may have used any of our builds. Put on one zero, their energies agreed within 0.13 meV per atom in nine of ten, but about one magnetic run in fifty ended in another state."}, "notes": ["A learned potential took the relaxation's first steps, and DFT finished it. No distortion of lower symmetry was looked for, except any that an order of spins or orbitals brings, so the crystal may be unstable against one.", "The hull is built from a list of measured and predicted phases of these elements, in the same method. Most of those were relaxed by a learned potential and then loosely by DFT, which in a few left the potential's cell as it was.", "In our tests the cohesive energies of 22 transition metals missed by 0.4 eV per atom on average, and a compound carries its elements' errors in proportion.", "A label such as F1 counts that element's sites, in the structure's order.", "The formation energy is relative to bcc K, hcp Mg, fcc Rh and F₂ molecules.", "Our list of phases has no other structure of this formula, so none was compared.", "In our tests on compounds of Rh, Ir, Pd, Pt or Au with oxygen or a halogen, the gap in r²SCAN was typically 30 to 50% narrower than HSE06's, which may itself be too wide."], "structure": {"cell": {"a": 7.186, "b": 7.187, "c": 10.414}, "sites": [["K", "4e", 0, 0.25, 0.5722], ["Mg", "4c", 0.25, 0.25, 0.25], ["Rh", "4a", 0, 0, 0], ["F", "4e", 0, 0.25, 0.3105], ["F", "4e", 0, 0.25, 0.9189], ["F", "16j", 0.2074, 0.0524, 0.1189]], "relaxed_in": "r²SCAN", "before_relaxation": {"source": "a calculated one from the Alexandria database", "space_group": "Imma", "cell": {"a": 7.288, "b": 7.301, "c": 10.55}, "sites": [["K", "4e", 0, 0.25, 0.5787], ["Mg", "4c", 0.25, 0.25, 0.25], ["Rh", "4a", 0, 0, 0], ["F", "4e", 0, 0.25, 0.3116], ["F", "4e", 0, 0.25, 0.9198], ["F", "16j", 0.2078, 0.0504, 0.1199]]}}, "values": {"formation_energy_eV_per_atom": -2.78, "energy_above_hull_meV_per_atom": 16, "cohesive_energy_eV_per_atom": 4.25, "band_gap_eV": 1.89, "gap_is_direct": false, "least_direct_gap_eV": 1.94, "density_g_per_cm3": 3.46, "volume_Å3_per_atom": 14.94, "magnetic_order": "none", "dimensions_of_bonding": 3, "is_polar": false, "nearest_neighbours_Å": {"Mg–F": 1.9, "Rh–F": 1.97, "K–F": 2.73}, "neighbours": {"K": "9 F (1 at 2.73, 4 at 3.06 and 4 at 3.22 Å) [3 more F at 3.59 to 3.61 Å]", "Mg": "6 F (2 at 1.90 and 4 at 1.99 Å) [MgF₆ octahedron, angles 85 to 95°]", "Rh": "6 F (4 at 1.97 and 2 at 1.99 Å) [RhF₆ octahedron, angles 82 to 98°]", "F1": "2 Mg at 1.90 Å (141° apart) and 1 K at 2.73 Å", "F2": "2 Rh at 1.99 Å (130° apart)", "F3": "1 Rh at 1.97 Å, 1 Mg at 1.99 Å and 2 K at 3.06 and 3.22 Å"}, "shortest_distances_of_other_pairs_Å": {"Mg–Mg": 3.59, "Rh–Rh": 3.59, "Mg–Rh": 3.64, "K–Mg": 3.81, "K–K": 3.9}, "lowest_mixture_of_other_formulas": [{"formula": "K5Rh3F14", "space_group": "P4/mnc", "share_of_atoms": 0.489, "formation_energy_eV_per_atom": -2.445, "structure_is_by_analogy": true}, {"formula": "MgF2", "space_group": "P4_2/mnm", "share_of_atoms": 0.333, "formation_energy_eV_per_atom": -3.835, "structure_is_from": "the Materials Project"}, {"formula": "RhF3", "space_group": "R-3c", "share_of_atoms": 0.178, "formation_energy_eV_per_atom": -1.811, "structure_is_from": "the Materials Project"}], "energy_above_that_mixture_meV_per_atom": 16}, "notes_on_the_results": {"notes": ["Through its 6 F, Mg shares corners with 2 Mg (Mg–F–Mg 141°) and 4 Rh. Through its 6 F, Rh shares corners with 4 Mg and 2 Rh (Rh–F–Rh 130°). That count leaves out K.", "No moments survive from a start with parallel spins.", "The band gap is indirect, from the zone-boundary point k = (0, 0, 1) to Γ. The least direct gap lies at the zone-boundary point k = (0, 0, 1). Here k is in the reciprocal axes of the conventional cell."]}, "run_times": {"relaxation_and_ground_state": ["The learned potential PET-MAD, first guess at the structure, which DFT may not use (18 atoms): 19 s on 4 vCPUs (AMD EPYC).", "r²SCAN single point, 2 runs (18 atoms): 12 s (48 k-points, spin-polarised) and 14 s (144 k-points) on 4 vCPUs (AMD EPYC).", "r²SCAN relaxation (18 atoms, 48 k-points, 6 steps): 7 s on 16 vCPUs (Intel Xeon).", "r²SCAN single point with band energies (18 atoms, 48 k-points, bands at 63 k-points): 7 s on 16 vCPUs (AMD EPYC).", "r²SCAN single point with band energies (18 atoms, 48 k-points, bands at 17 k-points): 21 s on 4 vCPUs (Intel Xeon).", "Together these used 8.1 vCPU-minutes."]}}